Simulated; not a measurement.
{"formula": "Ca2MgAu3", "space_group": "P-3m1", "property": "plasma frequency and Fermi velocity", "method": {"name": "r²SCAN", "program": "The DFT code and BoltzTraP2 26.3.1", "known_error": "In our tests on 28 metals, its plasma frequencies missed the measured ones by 13% in the median and were mostly too high, most of all in the magnets Fe and FeSn, at 1.7 and 2.6 times the measured."}, "notes": ["BoltzTraP2 interpolated the bands from 619 irreducible k-points. The sums over the Fermi surface are at 300 K, without spin–orbit coupling. The plasma frequency is Drude's, unscreened. All electrons are taken to have one mean free path λ, which isn't calculated. Correlations that make electrons heavier are left out."], "structure": {"cell": {"a": 4.993, "c": 12.059}, "sites": [["Ca", "1a", 0, 0, 0], ["Ca", "1b", 0, 0, 0.5], ["Ca", "2d", "1/3", "2/3", 0.1781], ["Mg", "2d", "1/3", "2/3", 0.6628], ["Au", "2c", 0, 0, 0.2539], ["Au", "2d", "1/3", "2/3", 0.4263], ["Au", "2d", "1/3", "2/3", 0.9043]], "relaxed_in": "r²SCAN", "starting_structure": "a calculated one from the Alexandria database"}, "values": {"plasma_frequency_eV": 4.84, "rms_fermi_velocity_1e5_m_per_s": 6.13, "resistivity_times_mean_free_path_1e-16_ohm_m2": 14.6, "lowest_plasma_frequency_eV": 4.82, "highest_plasma_frequency_eV": 4.88, "resistivity_times_mean_free_path_along_best_axis_1e-16_ohm_m2": 14.1, "resistivity_times_mean_free_path_along_worst_axis_1e-16_ohm_m2": 15.8}, "ground_state": {"method": "r²SCAN", "program": "dft", "energy_above_hull_meV_per_atom": 50, "magnetic_order": "none"}, "notes_on_the_results": {"notes": ["The plasma frequency is 4.82 eV in the ab plane and 4.88 along c, with a root mean square of 4.84. On their own k-mesh, these sums have 0.52 states per eV and atom at the Fermi level.", "The resistivity times λ is 14.1 × 10⁻¹⁶ Ω m² in the ab plane and 15.8 along c, with a harmonic mean of 14.6."]}, "run_times": {"this_property": ["r²SCAN single point with band energies, 7 runs (12 atoms, 243 k-points): from 9 s (bands at 50 k-points) to 25 s (bands at 619 k-points) on 16 vCPUs (AMD EPYC), summing to 2.1 min.", "BoltzTraP2, band interpolation and Boltzmann transport, 4 runs (12 atoms, 7 bands): from 6 s (50 irreducible k-points) to 10 s (619 irreducible k-points) on 4 vCPUs (Intel Xeon), summing to 31 s.", "Together these used 35 vCPU-minutes."]}}